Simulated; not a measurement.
{"series": "On α-AlF₃(11-20), one Al atom takes one H after another", "what_changes": "their number", "about": "These values are gathered from the members' own records, and the series may have further members that aren't given here. A pair of members is compared in the methods that have both. The methods disagree on it if two put it in opposite orders, each by more than any stated margin, and it's otherwise too close to tell if one is within that margin. Signs are counted likewise. A percentage is null where the mean size is within the margin. Agreement between methods doesn't show that they're right.", "quantities": [{"quantity": "the energy to take up the last ligand from its acid, in eV", "methods_and_checks": ["A model of a step in thermal atomic layer etching. Materials and reagents are varied systematically, so this pair needn't be a known or workable etch. Each value is the energy of its equation's right side less the left, so a large positive one is a very unfavourable step. What isn't in square brackets is a gas. Each gas is the one written molecule, though some would condense or form dimers, as those of Al and Ga do strongly. Plane-wave PAW DFT, with no zero-point terms. Learned potentials proposed the structures, r²SCAN+rVV10 converged them, and any other method is a single point on those. RPBE has no dispersion term, so can put a state that dispersion binds, as it does a large adsorbed molecule, far too high. This sort missed our check against the temperatures at which chlorosilanes and TiCl₄ begin to etch fluoride powders, which tests only an order. Over 17 cases, the energy of an atom's whole removal from one flat face in r²SCAN+rVV10 put 28 of 38 like pairs (74%) in the measured order, where the mark was 75% and chance gives 50%. Those cases rest on seven slabs, and no other ligand or sort of surface was tested. With two or more ligands on the atom, one search alone can miss a far lower form. "], "members": [{"member": "1", "note": "[surface] + H₂ → [Al with 1 H] + HF.", "r²SCAN+rVV10": 1.78, "HSE06-D3(BJ)": 1.56, "rev-vdW-DF2": 1.63, "RPBE": 1.5, "ωB97M-V": 1.64}, {"member": "2", "note": "[Al with 1 H] + H₂ → [Al with 2 H] + HF.", "r²SCAN+rVV10": 2.38, "HSE06-D3(BJ)": 2.11, "rev-vdW-DF2": 2.16, "RPBE": 1.86, "ωB97M-V": 2.3}, {"member": "3", "note": "[Al with 2 H] + H₂ → [Al with 3 H] + HF. With 3 H, 1 H lies under the surface, and no way there was calculated. So that state's energy isn't that of binding on top. By a learned potential, the surface with 3 H on its Al atom and 3 F fewer is metastable by about 0.6 eV.", "r²SCAN+rVV10": 2.34, "HSE06-D3(BJ)": 2.06, "rev-vdW-DF2": 2.14, "RPBE": 1.85, "ωB97M-V": 2.25}], "agreement": {"margin": 0.03, "all methods but RPBE": {"on_each_member's_sign": {"agree": 3, "disagree": 0}, "on_each_pair's_order": {"agree": 2, "disagree": 0, "too_close_to_tell": 1}}, "all methods": {"on_each_member's_sign": {"agree": 3, "disagree": 0}, "on_each_pair's_order": {"agree": 2, "disagree": 0, "too_close_to_tell": 1}}, "HSE06-D3(BJ) against r²SCAN+rVV10": {"on_each_member's_sign": {"agree": 3, "disagree": 0}, "on_each_pair's_order": {"agree": 3, "disagree": 0}, "mean_difference": -0.257, "mean_absolute_difference_as_percent_of_the_mean_size": 11.8, "mean_absolute_difference_in_changes_between_members_as_percent_of_their_mean_size": 10.0}, "rev-vdW-DF2 against r²SCAN+rVV10": {"on_each_member's_sign": {"agree": 3, "disagree": 0}, "on_each_pair's_order": {"agree": 2, "disagree": 0, "too_close_to_tell": 1}, "mean_difference": -0.19, "mean_absolute_difference_as_percent_of_the_mean_size": 8.8, "mean_absolute_difference_in_changes_between_members_as_percent_of_their_mean_size": 11.7}, "ωB97M-V against r²SCAN+rVV10": {"on_each_member's_sign": {"agree": 3, "disagree": 0}, "on_each_pair's_order": {"agree": 3, "disagree": 0}, "mean_difference": -0.103, "mean_absolute_difference_as_percent_of_the_mean_size": 4.8, "mean_absolute_difference_in_changes_between_members_as_percent_of_their_mean_size": 10.0}, "RPBE against r²SCAN+rVV10": {"on_each_member's_sign": {"agree": 3, "disagree": 0}, "on_each_pair's_order": {"agree": 2, "disagree": 0, "too_close_to_tell": 1}, "mean_difference": -0.43, "mean_absolute_difference_as_percent_of_the_mean_size": 19.8, "mean_absolute_difference_in_changes_between_members_as_percent_of_their_mean_size": 40.0}}}, {"quantity": "the energy for the atom to leave with its ligands, in eV", "methods_and_checks": ["A model of a step in thermal atomic layer etching. Materials and reagents are varied systematically, so this pair needn't be a known or workable etch. Each value is the energy of its equation's right side less the left, so a large positive one is a very unfavourable step. What isn't in square brackets is a gas. Each gas is the one written molecule, though some would condense or form dimers, as those of Al and Ga do strongly. Plane-wave PAW DFT, with no zero-point terms. Learned potentials proposed the structures, r²SCAN+rVV10 converged them, and any other method is a single point on those. RPBE has no dispersion term, so can put a state that dispersion binds, as it does a large adsorbed molecule, far too high. This sort missed our check against the temperatures at which chlorosilanes and TiCl₄ begin to etch fluoride powders, which tests only an order. Over 17 cases, the energy of an atom's whole removal from one flat face in r²SCAN+rVV10 put 28 of 38 like pairs (74%) in the measured order, where the mark was 75% and chance gives 50%. Those cases rest on seven slabs, and no other ligand or sort of surface was tested. With two or more ligands on the atom, one search alone can miss a far lower form. "], "members": [{"member": "1", "note": "[Al with 1 H] → [vacancy] + AlHF₂. In r²SCAN+rVV10 the vacancy can heal by 0.9 eV.", "r²SCAN+rVV10": 4.13, "HSE06-D3(BJ)": 3.79, "rev-vdW-DF2": 3.41, "RPBE": 2.16, "ωB97M-V": 3.92}, {"member": "2", "note": "[Al with 2 H] → [vacancy] + AlH₂F. In r²SCAN+rVV10 the vacancy can heal by 0.9 eV.", "r²SCAN+rVV10": 3.59, "HSE06-D3(BJ)": 3.35, "rev-vdW-DF2": 3.02, "RPBE": 1.95, "ωB97M-V": 3.37}, {"member": "3", "note": "[Al with 3 H] → [vacancy] + AlH₃. With 3 H, 1 H lies under the surface, and no way there was calculated. So that state's energy isn't that of binding on top. By a learned potential, the surface with 3 H on its Al atom and 3 F fewer is metastable by about 0.6 eV. In r²SCAN+rVV10 the vacancy can heal by 0.9 eV.", "r²SCAN+rVV10": 3.12, "HSE06-D3(BJ)": 2.99, "rev-vdW-DF2": 2.7, "RPBE": 1.81, "ωB97M-V": 2.91}], "agreement": {"margin": 0.03, "all methods but RPBE": {"on_each_member's_sign": {"agree": 3, "disagree": 0}, "on_each_pair's_order": {"agree": 3, "disagree": 0}}, "all methods": {"on_each_member's_sign": {"agree": 3, "disagree": 0}, "on_each_pair's_order": {"agree": 3, "disagree": 0}}, "HSE06-D3(BJ) against r²SCAN+rVV10": {"on_each_member's_sign": {"agree": 3, "disagree": 0}, "on_each_pair's_order": {"agree": 3, "disagree": 0}, "mean_difference": -0.237, "mean_absolute_difference_as_percent_of_the_mean_size": 6.5, "mean_absolute_difference_in_changes_between_members_as_percent_of_their_mean_size": 20.8}, "rev-vdW-DF2 against r²SCAN+rVV10": {"on_each_member's_sign": {"agree": 3, "disagree": 0}, "on_each_pair's_order": {"agree": 3, "disagree": 0}, "mean_difference": -0.57, "mean_absolute_difference_as_percent_of_the_mean_size": 15.8, "mean_absolute_difference_in_changes_between_members_as_percent_of_their_mean_size": 29.7}, "ωB97M-V against r²SCAN+rVV10": {"on_each_member's_sign": {"agree": 3, "disagree": 0}, "on_each_pair's_order": {"agree": 3, "disagree": 0}, "mean_difference": -0.213, "mean_absolute_difference_as_percent_of_the_mean_size": 5.9, "mean_absolute_difference_in_changes_between_members_as_percent_of_their_mean_size": 1.0}, "RPBE against r²SCAN+rVV10": {"on_each_member's_sign": {"agree": 3, "disagree": 0}, "on_each_pair's_order": {"agree": 3, "disagree": 0}, "mean_difference": -1.64, "mean_absolute_difference_as_percent_of_the_mean_size": 45.4, "mean_absolute_difference_in_changes_between_members_as_percent_of_their_mean_size": 65.3}}}, {"quantity": "the energy of the whole removal from this site, in eV", "methods_and_checks": ["A model of a step in thermal atomic layer etching. Materials and reagents are varied systematically, so this pair needn't be a known or workable etch. Each value is the energy of its equation's right side less the left, so a large positive one is a very unfavourable step. What isn't in square brackets is a gas. Each gas is the one written molecule, though some would condense or form dimers, as those of Al and Ga do strongly. Plane-wave PAW DFT, with no zero-point terms. Learned potentials proposed the structures, r²SCAN+rVV10 converged them, and any other method is a single point on those. RPBE has no dispersion term, so can put a state that dispersion binds, as it does a large adsorbed molecule, far too high. This sort missed our check against the temperatures at which chlorosilanes and TiCl₄ begin to etch fluoride powders, which tests only an order. Over 17 cases, the energy of an atom's whole removal from one flat face in r²SCAN+rVV10 put 28 of 38 like pairs (74%) in the measured order, where the mark was 75% and chance gives 50%. Those cases rest on seven slabs, and no other ligand or sort of surface was tested. With two or more ligands on the atom, one search alone can miss a far lower form. "], "members": [{"member": "1", "note": "[surface] + H₂ → [vacancy] + AlHF₂ + HF. In r²SCAN+rVV10 the vacancy can heal by 0.9 eV.", "r²SCAN+rVV10": 5.9, "HSE06-D3(BJ)": 5.35, "rev-vdW-DF2": 5.04, "RPBE": 3.66, "ωB97M-V": 5.57}, {"member": "2", "note": "[surface] + 2 H₂ → [vacancy] + AlH₂F + 2 HF. In r²SCAN+rVV10 the vacancy can heal by 0.9 eV.", "r²SCAN+rVV10": 7.75, "HSE06-D3(BJ)": 7.02, "rev-vdW-DF2": 6.81, "RPBE": 5.32, "ωB97M-V": 7.32}, {"member": "3", "note": "[surface] + 3 H₂ → [vacancy] + AlH₃ + 3 HF. In r²SCAN+rVV10 the vacancy can heal by 0.9 eV.", "r²SCAN+rVV10": 9.62, "HSE06-D3(BJ)": 8.72, "rev-vdW-DF2": 8.63, "RPBE": 7.03, "ωB97M-V": 9.11}], "agreement": {"margin": 0.03, "all methods but RPBE": {"on_each_member's_sign": {"agree": 3, "disagree": 0}, "on_each_pair's_order": {"agree": 3, "disagree": 0}}, "all methods": {"on_each_member's_sign": {"agree": 3, "disagree": 0}, "on_each_pair's_order": {"agree": 3, "disagree": 0}}, "HSE06-D3(BJ) against r²SCAN+rVV10": {"on_each_member's_sign": {"agree": 3, "disagree": 0}, "on_each_pair's_order": {"agree": 3, "disagree": 0}, "mean_difference": -0.727, "mean_absolute_difference_as_percent_of_the_mean_size": 9.4, "mean_absolute_difference_in_changes_between_members_as_percent_of_their_mean_size": 9.4}, "rev-vdW-DF2 against r²SCAN+rVV10": {"on_each_member's_sign": {"agree": 3, "disagree": 0}, "on_each_pair's_order": {"agree": 3, "disagree": 0}, "mean_difference": -0.93, "mean_absolute_difference_as_percent_of_the_mean_size": 12.0, "mean_absolute_difference_in_changes_between_members_as_percent_of_their_mean_size": 3.5}, "ωB97M-V against r²SCAN+rVV10": {"on_each_member's_sign": {"agree": 3, "disagree": 0}, "on_each_pair's_order": {"agree": 3, "disagree": 0}, "mean_difference": -0.423, "mean_absolute_difference_as_percent_of_the_mean_size": 5.5, "mean_absolute_difference_in_changes_between_members_as_percent_of_their_mean_size": 4.8}, "RPBE against r²SCAN+rVV10": {"on_each_member's_sign": {"agree": 3, "disagree": 0}, "on_each_pair's_order": {"agree": 3, "disagree": 0}, "mean_difference": -2.42, "mean_absolute_difference_as_percent_of_the_mean_size": 31.2, "mean_absolute_difference_in_changes_between_members_as_percent_of_their_mean_size": 9.4}}}, {"quantity": "the energy of the whole removal from the bulk crystal, in eV", "methods_and_checks": ["A model of a step in thermal atomic layer etching. Materials and reagents are varied systematically, so this pair needn't be a known or workable etch. Each value is the energy of its equation's right side less the left, so a large positive one is a very unfavourable step. What isn't in square brackets is a gas. Each gas is the one written molecule, though some would condense or form dimers, as those of Al and Ga do strongly. Plane-wave PAW DFT, with no zero-point terms. Learned potentials proposed the structures, r²SCAN+rVV10 converged them, and any other method is a single point on those. RPBE has no dispersion term, so can put a state that dispersion binds, as it does a large adsorbed molecule, far too high. This sort missed our check against the temperatures at which chlorosilanes and TiCl₄ begin to etch fluoride powders, which tests only an order. Over 17 cases, the energy of an atom's whole removal from one flat face in r²SCAN+rVV10 put 28 of 38 like pairs (74%) in the measured order, where the mark was 75% and chance gives 50%. Those cases rest on seven slabs, and no other ligand or sort of surface was tested. With two or more ligands on the atom, one search alone can miss a far lower form. "], "members": [{"member": "1", "note": "[Al's share of the crystal] + H₂ → AlHF₂ + HF.", "r²SCAN+rVV10": 5.05, "HSE06-D3(BJ)": 4.58, "rev-vdW-DF2": 4.35, "RPBE": 3.24, "ωB97M-V": 4.76}, {"member": "2", "note": "[Al's share of the crystal] + 2 H₂ → AlH₂F + 2 HF.", "r²SCAN+rVV10": 6.9, "HSE06-D3(BJ)": 6.25, "rev-vdW-DF2": 6.12, "RPBE": 4.9, "ωB97M-V": 6.51}, {"member": "3", "note": "[Al's share of the crystal] + 3 H₂ → AlH₃ + 3 HF.", "r²SCAN+rVV10": 8.78, "HSE06-D3(BJ)": 7.95, "rev-vdW-DF2": 7.94, "RPBE": 6.61, "ωB97M-V": 8.31}], "agreement": {"margin": 0.03, "all methods but RPBE": {"on_each_member's_sign": {"agree": 3, "disagree": 0}, "on_each_pair's_order": {"agree": 3, "disagree": 0}}, "all methods": {"on_each_member's_sign": {"agree": 3, "disagree": 0}, "on_each_pair's_order": {"agree": 3, "disagree": 0}}, "HSE06-D3(BJ) against r²SCAN+rVV10": {"on_each_member's_sign": {"agree": 3, "disagree": 0}, "on_each_pair's_order": {"agree": 3, "disagree": 0}, "mean_difference": -0.65, "mean_absolute_difference_as_percent_of_the_mean_size": 9.4, "mean_absolute_difference_in_changes_between_members_as_percent_of_their_mean_size": 9.7}, "rev-vdW-DF2 against r²SCAN+rVV10": {"on_each_member's_sign": {"agree": 3, "disagree": 0}, "on_each_pair's_order": {"agree": 3, "disagree": 0}, "mean_difference": -0.773, "mean_absolute_difference_as_percent_of_the_mean_size": 11.2, "mean_absolute_difference_in_changes_between_members_as_percent_of_their_mean_size": 3.8}, "ωB97M-V against r²SCAN+rVV10": {"on_each_member's_sign": {"agree": 3, "disagree": 0}, "on_each_pair's_order": {"agree": 3, "disagree": 0}, "mean_difference": -0.383, "mean_absolute_difference_as_percent_of_the_mean_size": 5.5, "mean_absolute_difference_in_changes_between_members_as_percent_of_their_mean_size": 4.8}, "RPBE against r²SCAN+rVV10": {"on_each_member's_sign": {"agree": 3, "disagree": 0}, "on_each_pair's_order": {"agree": 3, "disagree": 0}, "mean_difference": -1.99, "mean_absolute_difference_as_percent_of_the_mean_size": 28.8, "mean_absolute_difference_in_changes_between_members_as_percent_of_their_mean_size": 9.7}}}, {"quantity": "the energy to take up the last ligand from another reagent, in eV", "methods_and_checks": ["A model of a step in thermal atomic layer etching. Materials and reagents are varied systematically, so this pair needn't be a known or workable etch. Each value is the energy of its equation's right side less the left, so a large positive one is a very unfavourable step. What isn't in square brackets is a gas. Each gas is the one written molecule, though some would condense or form dimers, as those of Al and Ga do strongly. Plane-wave PAW DFT, with no zero-point terms. Learned potentials proposed the structures, r²SCAN+rVV10 converged them, and any other method is a single point on those. RPBE has no dispersion term, so can put a state that dispersion binds, as it does a large adsorbed molecule, far too high. This sort missed our check against the temperatures at which chlorosilanes and TiCl₄ begin to etch fluoride powders, which tests only an order. Over 17 cases, the energy of an atom's whole removal from one flat face in r²SCAN+rVV10 put 28 of 38 like pairs (74%) in the measured order, where the mark was 75% and chance gives 50%. Those cases rest on seven slabs, and no other ligand or sort of surface was tested. With two or more ligands on the atom, one search alone can miss a far lower form. "], "members": [{"member": "1", "note": "[surface] + SiH₄ → [Al with 1 H] + SiH₃F.", "r²SCAN+rVV10": 0.62, "HSE06-D3(BJ)": 0.57, "rev-vdW-DF2": 0.53, "RPBE": 0.53, "ωB97M-V": 0.54}, {"member": "2", "note": "[Al with 1 H] + SiH₄ → [Al with 2 H] + SiH₃F.", "r²SCAN+rVV10": 1.23, "HSE06-D3(BJ)": 1.11, "rev-vdW-DF2": 1.06, "RPBE": 0.89, "ωB97M-V": 1.2}, {"member": "3", "note": "[Al with 2 H] + SiH₄ → [Al with 3 H] + SiH₃F. With 3 H, 1 H lies under the surface, and no way there was calculated. So that state's energy isn't that of binding on top. By a learned potential, the surface with 3 H on its Al atom and 3 F fewer is metastable by about 0.6 eV.", "r²SCAN+rVV10": 1.19, "HSE06-D3(BJ)": 1.06, "rev-vdW-DF2": 1.03, "RPBE": 0.88, "ωB97M-V": 1.15}], "agreement": {"margin": 0.03, "all methods but RPBE": {"on_each_member's_sign": {"agree": 3, "disagree": 0}, "on_each_pair's_order": {"agree": 2, "disagree": 0, "too_close_to_tell": 1}}, "all methods": {"on_each_member's_sign": {"agree": 3, "disagree": 0}, "on_each_pair's_order": {"agree": 2, "disagree": 0, "too_close_to_tell": 1}}, "HSE06-D3(BJ) against r²SCAN+rVV10": {"on_each_member's_sign": {"agree": 3, "disagree": 0}, "on_each_pair's_order": {"agree": 3, "disagree": 0}, "mean_difference": -0.1, "mean_absolute_difference_as_percent_of_the_mean_size": 9.9, "mean_absolute_difference_in_changes_between_members_as_percent_of_their_mean_size": 13.1}, "rev-vdW-DF2 against r²SCAN+rVV10": {"on_each_member's_sign": {"agree": 3, "disagree": 0}, "on_each_pair's_order": {"agree": 2, "disagree": 0, "too_close_to_tell": 1}, "mean_difference": -0.14, "mean_absolute_difference_as_percent_of_the_mean_size": 13.8, "mean_absolute_difference_in_changes_between_members_as_percent_of_their_mean_size": 13.1}, "ωB97M-V against r²SCAN+rVV10": {"on_each_member's_sign": {"agree": 3, "disagree": 0}, "on_each_pair's_order": {"agree": 3, "disagree": 0}, "mean_difference": -0.05, "mean_absolute_difference_as_percent_of_the_mean_size": 4.9, "mean_absolute_difference_in_changes_between_members_as_percent_of_their_mean_size": 8.2}, "RPBE against r²SCAN+rVV10": {"on_each_member's_sign": {"agree": 3, "disagree": 0}, "on_each_pair's_order": {"agree": 2, "disagree": 0, "too_close_to_tell": 1}, "mean_difference": -0.247, "mean_absolute_difference_as_percent_of_the_mean_size": 24.3, "mean_absolute_difference_in_changes_between_members_as_percent_of_their_mean_size": 41.0}}}, {"quantity": "the energy of the whole removal from this site by that reagent, in eV", "methods_and_checks": ["A model of a step in thermal atomic layer etching. Materials and reagents are varied systematically, so this pair needn't be a known or workable etch. Each value is the energy of its equation's right side less the left, so a large positive one is a very unfavourable step. What isn't in square brackets is a gas. Each gas is the one written molecule, though some would condense or form dimers, as those of Al and Ga do strongly. Plane-wave PAW DFT, with no zero-point terms. Learned potentials proposed the structures, r²SCAN+rVV10 converged them, and any other method is a single point on those. RPBE has no dispersion term, so can put a state that dispersion binds, as it does a large adsorbed molecule, far too high. This sort missed our check against the temperatures at which chlorosilanes and TiCl₄ begin to etch fluoride powders, which tests only an order. Over 17 cases, the energy of an atom's whole removal from one flat face in r²SCAN+rVV10 put 28 of 38 like pairs (74%) in the measured order, where the mark was 75% and chance gives 50%. Those cases rest on seven slabs, and no other ligand or sort of surface was tested. With two or more ligands on the atom, one search alone can miss a far lower form. "], "members": [{"member": "1", "note": "[surface] + SiH₄ → [vacancy] + AlHF₂ + SiH₃F. In r²SCAN+rVV10 the vacancy can heal by 0.9 eV.", "r²SCAN+rVV10": 4.75, "HSE06-D3(BJ)": 4.35, "rev-vdW-DF2": 3.94, "RPBE": 2.69, "ωB97M-V": 4.46}, {"member": "2", "note": "[surface] + 2 SiH₄ → [vacancy] + AlH₂F + 2 SiH₃F. In r²SCAN+rVV10 the vacancy can heal by 0.9 eV.", "r²SCAN+rVV10": 5.43, "HSE06-D3(BJ)": 5.02, "rev-vdW-DF2": 4.61, "RPBE": 3.38, "ωB97M-V": 5.11}, {"member": "3", "note": "[surface] + 3 SiH₄ → [vacancy] + AlH₃ + 3 SiH₃F. In r²SCAN+rVV10 the vacancy can heal by 0.9 eV.", "r²SCAN+rVV10": 6.15, "HSE06-D3(BJ)": 5.73, "rev-vdW-DF2": 5.33, "RPBE": 4.11, "ωB97M-V": 5.8}], "agreement": {"margin": 0.03, "all methods but RPBE": {"on_each_member's_sign": {"agree": 3, "disagree": 0}, "on_each_pair's_order": {"agree": 3, "disagree": 0}}, "all methods": {"on_each_member's_sign": {"agree": 3, "disagree": 0}, "on_each_pair's_order": {"agree": 3, "disagree": 0}}, "HSE06-D3(BJ) against r²SCAN+rVV10": {"on_each_member's_sign": {"agree": 3, "disagree": 0}, "on_each_pair's_order": {"agree": 3, "disagree": 0}, "mean_difference": -0.41, "mean_absolute_difference_as_percent_of_the_mean_size": 7.5, "mean_absolute_difference_in_changes_between_members_as_percent_of_their_mean_size": 1.4}, "rev-vdW-DF2 against r²SCAN+rVV10": {"on_each_member's_sign": {"agree": 3, "disagree": 0}, "on_each_pair's_order": {"agree": 3, "disagree": 0}, "mean_difference": -0.817, "mean_absolute_difference_as_percent_of_the_mean_size": 15.0, "mean_absolute_difference_in_changes_between_members_as_percent_of_their_mean_size": 0.7}, "ωB97M-V against r²SCAN+rVV10": {"on_each_member's_sign": {"agree": 3, "disagree": 0}, "on_each_pair's_order": {"agree": 3, "disagree": 0}, "mean_difference": -0.32, "mean_absolute_difference_as_percent_of_the_mean_size": 5.9, "mean_absolute_difference_in_changes_between_members_as_percent_of_their_mean_size": 4.3}, "RPBE against r²SCAN+rVV10": {"on_each_member's_sign": {"agree": 3, "disagree": 0}, "on_each_pair's_order": {"agree": 3, "disagree": 0}, "mean_difference": -2.05, "mean_absolute_difference_as_percent_of_the_mean_size": 37.7, "mean_absolute_difference_in_changes_between_members_as_percent_of_their_mean_size": 1.4}}}]}